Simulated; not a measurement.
{"formula": "Cu2CdSiSe2S2", "space_group": "C2", "property": "phonon spectrum", "method": {"name": "harmonic phonons by finite displacements in r²SCAN", "program": "The DFT code for the forces and phonopy 4.13 for the dynamical matrices, with our own scripts for the force constants, their interpolation and the sums", "known_error": "In our tests of r²SCAN on insulators without moments, the highest optical frequency at Γ, without any longitudinal shift, was typically 1.3% from the measured one (91 crystals) and the entropy at 298 K 1.2% (62), with nine in ten within about 6 and 4%, but one soft polar mode was 30% too low. Those tests had phonopy's usual interpolation, and not this one, which hasn't been tested against measurement. It's least sure for the softest sound waves, which it can make too stiff or too soft, and so for the displacements, above all in layers, chains or molecules."}, "notes": ["The force constants are from frozen waves at 6 distinct wavevectors, on a superlattice that is at least 11 Å across.", "The LO–TO splitting is from Born charges and ε∞ found by perturbation theory with r²SCAN.", "The optical frequencies at Γ are without the shift of the longitudinal modes.", "The sums over the modes are given whether or not the crystal survives to each temperature, and leave out anharmonicity and thermal expansion.", "An instability between the calculated wavevectors could be missed, as could a weak one to a uniform strain.", "The Debye temperature is that of a Debye spectrum with the same mean frequency, and can lie far from the usual one, which rests on the sound waves.", "Wavevectors q are in the reciprocal axes of the conventional cell.", "The remaining notes are on the crystal's structure and ground state.", "r²SCAN puts Cu's and Ag's filled d levels too high, so such a compound's gap is typically 0.6 to 1.1 eV too narrow, and can close."], "values": {"has_imaginary_modes": false, "highest_frequency_cm-1": 506, "optical_frequencies_at_gamma_cm-1": [54, 54, 74, 80, 107, 108, 136, 158, 164, 183, 184, 191, 218, 269, 273, 280, 283, 302, 401, 441, 484], "highest_longitudinal_frequency_at_gamma_cm-1": 506, "frequencies_at_zone_boundary_cm-1": {"q = (1, 0, 1/2)": [45, 52, 63, 73, 74, 86, 94, 97, 126, 136, 160, 165, 177, 178, 190, 211, 267, 275, 286, 288, 292, 406, 451, 496], "q = (1/2, 1/2, 0)": [46, 54, 66, 68, 70, 88, 95, 100, 120, 142, 150, 168, 174, 181, 190, 210, 271, 275, 280, 281, 303, 405, 459, 488], "q = (0, 0, 1/2)": [48, 52, 65, 67, 73, 90, 94, 103, 115, 140, 162, 163, 170, 174, 189, 217, 268, 273, 278, 284, 304, 421, 449, 484], "q = (1/2, 1/2, 1/2)": [49, 49, 52, 56, 59, 73, 90, 93, 132, 144, 156, 174, 179, 182, 189, 208, 265, 274, 278, 287, 305, 413, 453, 497], "q = (1, 0, 0)": [49, 51, 57, 59, 66, 69, 97, 98, 115, 139, 166, 170, 179, 182, 190, 212, 267, 272, 276, 284, 300, 413, 449, 502]}, "dispersion_cm-1": {"(ζ, 0, 0)": {"ζ = 0": [0, 0, 0, 54, 54, 74, 81, 107, 109, 140, 158, 165, 183, 184, 191, 218, 269, 273, 283, 283, 302, 407, 441, 499], "ζ = 1/4*": [20, 20, 33, 54, 54, 73, 82, 105, 108, 141, 160, 166, 182, 184, 191, 217, 269, 273, 281, 284, 302, 408, 442, 500], "ζ = 1/2*": [37, 38, 53, 55, 60, 70, 86, 102, 107, 141, 164, 168, 180, 184, 191, 215, 269, 274, 277, 285, 301, 410, 445, 500], "ζ = 3/4*": [47, 48, 56, 57, 66, 68, 95, 99, 110, 141, 166, 170, 179, 183, 190, 213, 268, 272, 276, 285, 300, 412, 448, 502], "ζ = 1": [49, 51, 57, 59, 66, 69, 97, 98, 115, 139, 166, 170, 179, 182, 190, 212, 267, 272, 276, 284, 300, 413, 449, 502]}, "(0, ζ, 0)": {"ζ = 0": [0, 0, 0, 54, 55, 74, 80, 107, 108, 136, 164, 167, 184, 186, 191, 218, 269, 276, 280, 283, 306, 401, 463, 484], "ζ = 1/4*": [35, 39, 54, 61, 63, 77, 86, 103, 105, 139, 159, 166, 182, 183, 191, 214, 270, 277, 280, 281, 305, 402, 463, 484], "ζ = 1/2*": [45, 59, 63, 64, 75, 88, 97, 99, 117, 142, 149, 168, 176, 181, 190, 210, 272, 276, 279, 280, 303, 405, 461, 486], "ζ = 3/4*": [48, 59, 61, 65, 66, 76, 97, 99, 120, 141, 161, 172, 177, 180, 189, 211, 270, 272, 277, 282, 301, 410, 454, 495], "ζ = 1": [49, 51, 57, 59, 66, 69, 97, 98, 115, 139, 166, 170, 179, 182, 190, 212, 267, 272, 276, 284, 300, 413, 449, 502]}, "(0, 0, ζ)": {"ζ = 0": [0, 0, 0, 54, 55, 74, 81, 107, 108, 139, 158, 170, 183, 184, 191, 219, 273, 273, 282, 283, 302, 423, 441, 484], "ζ = 1/8*": [19, 24, 37, 54, 57, 74, 82, 105, 108, 140, 159, 169, 180, 185, 191, 218, 270, 277, 281, 282, 303, 422, 442, 484], "ζ = 1/4*": [34, 44, 54, 61, 70, 74, 87, 101, 107, 142, 160, 166, 175, 183, 190, 217, 270, 277, 280, 281, 304, 422, 445, 484], "ζ = 3/8*": [44, 54, 58, 66, 74, 85, 96, 102, 107, 142, 162, 163, 171, 178, 189, 217, 269, 274, 278, 283, 304, 421, 448, 484], "ζ = 1/2": [48, 52, 65, 67, 73, 90, 94, 103, 115, 140, 162, 163, 170, 174, 189, 217, 268, 273, 278, 284, 304, 421, 449, 484]}}, "density_of_states": {"bin_width_cm-1": 40, "percent_of_modes": [1, 22, 13, 9, 18, 4, 11, 9, 0, 0, 4, 4, 4]}, "mean_frequency_cm-1": 194, "mean_frequency_by_element_cm-1": {"Cu": 112, "Cd": 96, "Si": 363, "Se": 161, "S": 274}, "debye_temperature_of_the_mean_frequency_K": 373, "widest_gap_cm-1": 94, "branch_groups": [{"branches": 15, "range_cm-1": [0, 191], "kinetic_energy_percent": {"Cu": 37, "Se": 35, "Cd": 19}}, {"branches": 1, "range_cm-1": [208, 219], "kinetic_energy_percent": {"S": 41, "Se": 21, "Si": 20, "Cu": 15}}, {"branches": 5, "range_cm-1": [264, 307], "kinetic_energy_percent": {"S": 78}}, {"branches": 1, "range_cm-1": [401, 423], "kinetic_energy_percent": {"Si": 82, "Se": 14}}, {"branches": 1, "range_cm-1": [441, 463], "kinetic_energy_percent": {"Si": 59, "S": 38}}, {"branches": 1, "range_cm-1": [483, 506], "kinetic_energy_percent": {"Si": 62, "S": 38}}], "zero_point_energy_meV_per_atom": 36.1, "vibrational_free_energy_meV_per_atom": {"50 K": 35, "100 K": 31, "200 K": 11, "298 K": -19, "600 K": -152, "1000 K": -388}, "vibrational_entropy_J_per_K_mol_atoms": {"50 K": 4.8, "100 K": 12.5, "200 K": 24.8, "298 K": 33.5, "600 K": 50.0, "1000 K": 62.6}, "isochoric_heat_capacity_J_per_K_mol_atoms": {"50 K": 7.8, "100 K": 14.6, "200 K": 20.6, "298 K": 22.7, "600 K": 24.3, "1000 K": 24.7}, "isochoric_specific_heat_at_298_K_J_per_g_K": 0.371, "mean_on_site_force_constant_N_per_m": {"Cu": 60, "Cd": 86, "Si": 248, "Se": 146, "S": 162}, "rms_displacement_along_one_axis_at_298_K_Å": {"Cu": 0.132, "Cd": 0.125, "Si": 0.087, "Se": 0.098, "S": 0.098}, "rms_displacement_along_one_axis_at_0_K_Å": {"Cu": 0.054, "Cd": 0.046, "Si": 0.048, "Se": 0.042, "S": 0.05}, "rms_displacement_by_axis_at_298_K_Å": {"Cu": {"a": 0.131, "b": 0.13, "c": 0.13}, "Cd": {"a": 0.133, "b": 0.119, "c": 0.119}, "Si": {"a": 0.086, "b": 0.088, "c": 0.088}, "Se": {"a": 0.104, "b": 0.099, "c": 0.097}, "S": {"a": 0.092, "b": 0.098, "c": 0.098}}}, "structure": {"cell": {"a": 11.878, "b": 5.59, "c": 5.598, "beta": 117.18}, "sites": [["Cu", "4c", 0.2504, 0, 0.2791], ["Cd", "2a", 0, 0.4972, 0], ["Si", "2b", 0, 0.018, 0.5], ["Se", "4c", 0.1342, 0.7866, 0.8546], ["S", "4c", 0.1269, 0.2277, 0.4059]], "relaxed_in": "r²SCAN", "starting_structure": "a calculated one from the Open Quantum Materials Database"}, "ground_state": {"method": "r²SCAN", "program": "dft", "energy_above_hull_meV_per_atom": 12, "magnetic_order": "none"}, "notes_on_the_results": {"notes": ["For the interpolation, each force constant, apart from the dipoles' part, which is summed by Ewald's method, is shared among its pair's periodic images, with weights that fall as the seventh power of their distance, and the shares are then adjusted to meet Born and Huang's conditions of rotational invariance and zero stress. That leaves the modes at the superlattice's own wavevectors as they were calculated.", "The zone's boundary is listed only where a wave doubles the cell. The softest mode there has 63% of its kinetic energy on Cd, 20% on Se and 10% on Cu. Cd moves furthest.", "The dispersion's lines are in the reciprocal axes of the conventional cell, and run from Γ up to the wave that doubles the primitive cell. A point with * is interpolated, which is least sure for the lowest branches, and can make a real mode imaginary, or an imaginary one real. At ζ = 0 the longitudinal modes have their shift for that direction."]}, "run_times": {"this_property": ["r²SCAN single point, 27 runs (8 atoms, 128 k-points): 21 to 29 s each on 4 vCPUs (AMD EPYC), summing to 11 min.", "r²SCAN single point, 87 runs (16 atoms, 64 k-points): 12 to 58 s each on 16 vCPUs, summing to 27 min.", "r²SCAN DFPT permittivity and Born charges with their ground state (8 atoms, 128 k-points, 726-point k-mesh for the density and further k-points of its own for the field's response): 2.1 min on 16 vCPUs (AMD EPYC).", "phonopy, phonon spectrum and thermal properties from given force constants (8 atoms): 3 s on 4 vCPUs (Intel Xeon).", "phonopy, phonon spectrum and thermal properties from given force constants (8 atoms): 21 s on 1 vCPU (Intel Xeon).", "phonopy, phonon density of states from given force constants (8 atoms): 9 s on 1 vCPU (Intel Xeon).", "phonopy, phonon dispersion from given force constants (8 atoms): 1 s on 1 vCPU (Intel Xeon).", "Together these used 8.4 vCPU-hours."]}}